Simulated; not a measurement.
{"formula": "Ti6Sn5", "space_group": "Immm", "property": "magnetic moments under pressure", "method": {"name": "r²SCAN, from cells of slightly less and more volume with the shape and atoms relaxed, at 0 K", "program": "dft", "known_error": "In our tests of r²SCAN on three strongly magnetic metals, the net moment's fall with pressure was within 12% of the measured one in two of them, but three times too small in YFe₂, and in 29 crystals whose d ln m/d ln V was 1 or more, another meta-GGA found no magnetic order in half, and typically differed by a factor of two in the rest."}, "notes": ["The values leave out spin–orbit coupling.", "The remaining notes are on the crystal's structure and ground state.", "A real form can lie above another if it is made at high pressure or temperature. DFT can also misrank two forms, as r²SCAN puts rutile above anatase, and hcp Co above bcc."], "caution": "The crystal's structure or ground state is in some doubt; see the notes after the results.", "values": {"log_moment_slope_with_log_volume": 4.03, "hydrostatic_bulk_modulus_GPa": 107}, "structure": {"cell": {"a": 5.707, "b": 9.091, "c": 16.575}, "sites": [["Ti", "4e", 0.2344, 0, 0], ["Ti", "4i", 0, 0, 0.3428], ["Ti", "8k", 0.25, 0.25, 0.25], ["Ti", "8l", 0, 0.2714, 0.0859], ["Sn", "4f", 0.2547, 0.5, 0], ["Sn", "4i", 0, 0, 0.1695], ["Sn", "4j", 0.5, 0, 0.2929], ["Sn", "8l", 0, 0.3074, 0.3954]], "relaxed_in": "r²SCAN", "starting_structure": "a measured one from the Crystallography Open Database"}, "ground_state": {"method": "r²SCAN", "program": "dft", "energy_above_hull_meV_per_atom": 26, "magnetic_order": "antiferromagnetic", "kind_of_order_is_decided_in_this_method": false}, "notes_on_the_results": {"notes": ["With 2% less and more volume (steps of 0.02 in ln V), and the shape and atoms relaxed, in the same magnetic order, the pressure changes by +2.23 and −2.04 GPa, which is a bulk modulus of 107 GPa. Each 1% of volume changes a by 0.31%, b by 0.30% and c by 0.40%.", "The integral of the spin density's size, which is 0.25 μB per atom, changes by −7.91% when squeezed and by +8.19% when stretched, so d ln m/d ln V is 4.03.", "The remaining notes are on the crystal's structure and ground state.", "The crystal lies 26 meV per atom above another structure of this formula, a measured one (COD 1528037) in space group P6_3/mmc.", "The magnetic order is undecided, since the lowest states are too close to rank with confidence. DFT often gives a metal weak moments that the real one lacks, so this one's may not be real."]}, "run_times": {"this_property": ["r²SCAN relaxation in a fixed cell, 6 runs (44 atoms, 112 k-points, spin-polarised): from 3.0 min (3 steps) to 5.8 min (4 steps) on 16 vCPUs, summing to 28 min."]}}